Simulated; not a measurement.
{"formula": "CsH2AsO4", "space_group": "Fdd2", "property": "relaxed structure and formation energy", "method": {"name": "r²SCAN", "program": "dft", "known_error": "On oxides and halides in our tests, it missed measured formation enthalpies by 0.07 eV per atom and volumes by 1% on average. Its competing phases and elements may have used one too. Put on one zero, their energies agreed within 0.13 meV per atom in nine of ten, but about one magnetic run in fifty ended in another state."}, "notes": ["A learned potential took the relaxation's first steps, and DFT finished it. No distortion of lower symmetry was looked for, except any that an order of spins or orbitals brings, so the crystal may be unstable against one.", "The hull is built from a list of measured and predicted phases of these elements, in the same method. Most of those were relaxed by a learned potential and then loosely by DFT, which in a few left the potential's cell as it was.", "The formation energy leaves out zero-point energy, which matters with so much hydrogen.", "A label such as O1 counts that element's sites, in the structure's order.", "The formation energy is relative to bcc Cs, H₂ molecules, black As (not its usual form) and O₂ molecules.", "Our list of phases has no other structure of this formula, so none was compared.", "The gap in r²SCAN is typically 20 to 30% too narrow, by our tests."], "structure": {"cell": {"a": 11.192, "b": 11.605, "c": 7.887}, "sites": [["Cs", "8a", 0, 0, 0], ["H", "16b", 0.0716, 0.2091, 0.634], ["As", "8a", 0, 0, 0.5195], ["O", "16b", 0.0269, 0.3812, 0.1305], ["O", "16b", 0.1191, 0.0266, 0.3842]], "relaxed_in": "r²SCAN", "before_relaxation": {"source": "a measured one, of the deuterated compound, from the Crystallography Open Database", "space_group": "Fdd2", "cell": {"a": 11.103, "b": 11.516, "c": 7.87}, "sites": [["Cs", "8a", 0, 0, 0], ["H", "16b", 0.0703, 0.2097, 0.6286], ["As", "8a", 0, 0, 0.5123], ["O", "16b", 0.0281, 0.3806, 0.1377], ["O", "16b", 0.1196, 0.0277, 0.3894]]}}, "values": {"formation_energy_eV_per_atom": -1.471, "energy_above_hull_meV_per_atom": 0, "cohesive_energy_eV_per_atom": 3.92, "band_gap_eV": 4.87, "gap_is_direct": true, "least_direct_gap_eV": 4.87, "density_g_per_cm3": 3.55, "volume_Å3_per_atom": 16.01, "magnetic_order": "none", "dimensions_of_bonding": 3, "is_polar": true, "nearest_neighbours_Å": {"H–O": 1.03, "As–O": 1.66, "Cs–O": 3.07}, "neighbours": {"Cs": "8 O at 3.07 to 3.32 Å", "H": "1 O at 1.03 Å, facing 1 O at 1.52 Å (O–H···O 174°)", "As": "4 O (2 at 1.66 and 2 at 1.74 Å) [AsO₄ tetrahedron, angles 104 to 116°]", "O1": "1 H at 1.52 Å (bonded to another atom), 1 As at 1.66 Å and 2 Cs at 3.07 and 3.24 Å", "O2": "1 H at 1.03 Å, 1 As at 1.74 Å and 2 Cs at 3.16 and 3.32 Å"}, "lowest_mixture_of_other_formulas": [{"formula": "Cs2H2As2O7", "space_group": "C2/c", "share_of_atoms": 0.812, "formation_energy_eV_per_atom": -1.551, "structure_is_by_analogy": true}, {"formula": "H2O", "space_group": "Cmc2_1", "share_of_atoms": 0.188, "formation_energy_eV_per_atom": -1.045, "structure_is_from": "the Materials Project"}], "energy_above_that_mixture_meV_per_atom": -15}, "measured": ["Measured at an unlisted temperature: a = 11.103 Å, b = 11.516 Å and c = 7.870 Å (Journal of Physics C 14, 1043, 1981; COD 1530078). That crystal had deuterium in place of hydrogen. The relaxed volume is 1.8% larger. In the measured cell, the relaxed fractional coordinates put every atom within 0.07 Å of its measured place.", "Measured on CsH2AsO4 (I-42d): density 3.53 g/cm³ (single crystal).", "Measured: volume 15.72 Å³/atom (diffraction)."], "notes_on_the_results": {"notes": ["The relaxed crystal is itself among the listed phases, one from the Materials Project, and the Materials Project or the COD lists a sample in its space group.", "No moments survive from a start with parallel spins.", "The band gap is direct, at Γ."]}, "run_times": {"relaxation_and_ground_state": ["r²SCAN single point, 2 runs (16 atoms): 16 s (32 k-points, spin-polarised) and 24 s (192 k-points) on 4 vCPUs (AMD EPYC).", "r²SCAN relaxation (16 atoms, 32 k-points, 6 steps): 13 s on 4 vCPUs (AMD EPYC).", "r²SCAN single point with band energies, 2 runs (16 atoms, 32 k-points): 11 s (bands at 4 k-points) and 24 s (bands at 46 k-points) on 4 vCPUs (AMD EPYC).", "Together these used 5.9 vCPU-minutes."]}}